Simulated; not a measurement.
{"formula": "Ra2LaCu2TaO8", "space_group": "P4/mmm", "property": "magnetic ground state among collinear orders", "method": {"name": "r²SCAN+U (U = 3 eV on Cu)", "program": "dft", "known_error": "It can choose the wrong order, or give one to a crystal that really has none, and on three antiferromagnets of divalent Cu in our tests, r²SCAN with a U made the strongest coupling 1.3 to 1.9 times the measured one."}, "notes": ["The moments are spins alone, and a site's is that within a sphere whose radius is about 0.4 of its atom's shortest bond.", "The values with spin–orbit coupling rest on a further run, with no atom moved and the spins started along c. All the others leave it out.", "Nearly all the compounds of Ra from which the hull is built are copies of like elements' compounds, so a missing competing phase is likelier than usual.", "In our tests on ten oxides and oxychlorides of divalent Cu, the gap in r²SCAN with a U missed measured ones by 0.4 eV on average, and was from 1.0 too narrow to 0.4 too wide."], "caution": "Some of these results are doubtful; see the notes after them.", "values": {"magnetic_order": "antiferromagnetic", "kind_of_order_is_decided_in_this_method": true, "net_moment_μB_per_formula_unit": 0.0, "site_moments_μB": {"Cu": [0.59, -0.59]}, "with_spin_orbit": {"sizes_of_spin_moments_μB": {"Cu": 0.59}}, "without_it_on_the_same_k_points": {"sizes_of_spin_moments_μB": {"Cu": 0.59}}, "list_of_orders": [{"order": "the ground state's order (spins opposed in all of the Cu–Cu pairs at 3.55 Å, all at 4.00 Å and none at 8.78 Å)", "energy_meV_per_magnetic_atom": -158}, {"order": "spins opposed in all of the Cu–Cu pairs at 3.55 Å, all at 4.00 Å and all at 8.78 Å", "energy_meV_per_magnetic_atom": -158}, {"order": "spins opposed in none of the Cu–Cu pairs at 3.55 Å, all at 4.00 Å and all at 8.78 Å", "energy_meV_per_magnetic_atom": -155}, {"order": "spins opposed in none of the Cu–Cu pairs at 3.55 Å, all at 4.00 Å and none at 8.78 Å", "energy_meV_per_magnetic_atom": -155}, {"order": "parallel spins", "energy_meV_per_magnetic_atom": 0}]}, "structure": {"cell": {"a": 4, "c": 12.341}, "sites": [["Ra", "2g", 0, 0, 0.3059], ["La", "1a", 0, 0, 0], ["Cu", "2h", 0.5, 0.5, 0.1421], ["Ta", "1d", 0.5, 0.5, 0.5], ["O", "2e", 0, 0.5, 0.5], ["O", "2h", 0.5, 0.5, 0.3408], ["O", "4i", 0, 0.5, 0.126]], "relaxed_in": "r²SCAN+U (U = 3 eV on Cu)", "starting_structure": "a guess, made by putting other elements into another crystal's structure, with its cell estimated from like compounds, by learned potentials and a fit to DFT's volumes"}, "ground_state": {"method": "r²SCAN+U", "program": "dft", "energy_above_hull_meV_per_atom": 0}, "notes_on_the_results": {"notes": ["By their coarse meshes of k-points, the list's energies can be several meV off.", "Spins are opposed in all of the Cu–Cu pairs at 3.51 Å and in all at 4.00 Å. The pairs that O bridges at over 140° are Cu–O–Cu at 4.00 Å (169°), all opposed.", "This is the lowest state found from 14 collinear starts. The list's distances and energies, per Cu, are from rougher runs with fewer k-points, on the structure relaxed from parallel spins. With the two compared states relaxed and with the full k-points, this state lies 159 meV per Cu below parallel spins. The list leaves out further states, from −84 up. In the list, the state at 0 is a metal.", "The electrons with a U may settle in several states, and this is the lowest that a search found in this cell."]}}